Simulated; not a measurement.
{"formula": "Au3SnSb2", "space_group": "I4/mmm", "property": "Bader charges", "method": {"name": "r²SCAN, with Bader's analysis of the density", "program": "our DFT code", "known_error": "In our tests on over 100 crystals, our DFT code's and VASP's mean charges of an element differed by 0.01 e in the median, and by about 0.3 e at most, in perchlorates, where our DFT code's match a calculation with all the electrons."}, "notes": ["Sites are numbered by element in the order of the structure's list, and are given only where an element's atoms differ by 0.05 e or more.", "A Bader charge is not an oxidation state: in a salt it's usually smaller, and in an alloy it also counts how the atoms share the space.", "Our own script averages the atoms' charges, and gives any maximum of the density on a bond between two like atoms of a non-metal or metalloid to those atoms.", "Electrons between the atoms, as in an electride, count as an atom's unless the density has a maximum there.", "The values leave out spin–orbit coupling."], "structure": {"cell": {"a": 4.01, "c": 17.399}, "sites": [["Au", "2a", 0, 0, 0], ["Au", "4e", 0, 0, 0.3307], ["Sn", "2b", 0, 0, 0.5], ["Sb", "4e", 0, 0, 0.1577]], "relaxed_in": "r²SCAN", "starting_structure": "a calculated one from the Alexandria database"}, "values": {"mean_charges_e": {"Au": -0.62, "Sn": 0.82, "Sb": 0.52}, "charges_of_unlike_sites_e": {"Au1": -0.77, "Au2": -0.55}, "mean_basin_volumes_Å3": {"Au": 24.6, "Sn": 20.4, "Sb": 22.9}}, "ground_state": {"method": "r²SCAN", "program": "our DFT code", "energy_above_hull_meV_per_atom": 18, "magnetic_order": "none"}, "run_times": {"this_property": ["Our DFT code, r²SCAN single point with Bader charges (6 atoms, 576 k-points): 14 s on 4 vCPUs (AMD EPYC)."]}}